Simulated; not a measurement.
{"formula": "AgCd2InSe4", "space_group": "I-42m", "property": "lattice thermal conductivity", "of": {"temperature_K": 600}, "method": {"name": "the phonons' Boltzmann equation with three-phonon, four-phonon and isotope scattering, and wave-like tunnelling between branches, on forces from r²SCAN+rVV10", "program": "The DFT code, phono3py 4.13 and FourPhonon 1.3, with our own scripts for the force constants", "known_error": "In our tests near 300 K, some in PBEsol, crystals that were too anharmonic for this method or had imaginary modes came out at 0.3 to 4 times the measured value."}, "notes": ["The crystal is taken as perfectly ordered, and any mixing of its elements on one kind of site, as in a solid solution, would usually lower the conductivity, and greatly if their masses differ widely.", "Wavevectors q are in the reciprocal axes of the conventional cell.", "The remaining notes are on the crystal's structure and ground state.", "r²SCAN+rVV10 puts Cu's and Ag's filled d levels too high, so such a compound's gap is typically 0.6 to 1.1 eV too narrow, and can close."], "caution": "Some of these results are doubtful; see the notes after them.", "structure": {"cell": {"a": 6.115, "c": 11.978}, "sites": [["Ag", "2a", 0, 0, 0], ["Cd", "4d", 0, 0.5, 0.25], ["In", "2b", 0, 0, 0.5], ["Se", "8i", 0.2468, 0.2468, 0.3769]], "relaxed_in": "r²SCAN+rVV10", "starting_structure": "a calculated one from the Alexandria database"}, "values": {"conductivity_W_per_m_K": null}, "ground_state": {"method": "r²SCAN+rVV10", "program": "dft", "energy_above_hull_meV_per_atom": 1, "magnetic_order": "none"}, "notes_on_the_results": {"notes": ["The conductivity isn't settled, since in displacements as large as thermal motion's at 600 K the cubic forces are 33.8% of the harmonic ones, and we trust force constants of the lattice at rest only up to 30%. The fitted force constants give no imaginary phonon.", "Its phonons' widths are on average 9.9% of their frequencies, where we trust this perturbation theory only up to 8%. Without four-phonon scattering, whose calculated rates are unsure once they are so high, the mean width would be 4.9%. The solution itself came to 0.64 W/(m K), as a mean over directions. That and the figures below may be far off, and count as no values. In our tests, crystals that were too anharmonic mostly came out at 0.4 to 0.9 times their measured conductivities, but CuI at 4 times. The force constants were fitted to the forces in 140 randomly displaced supercells, with Born charges found by perturbation theory with r²SCAN.", "By direction, the solution came to 0.62 W/(m K) in the plane of a and b, and 0.67 along c.", "The heat capacity is 1.47 MJ/(m³ K). In displacements as large as classical thermal motion's, the cubic forces are 34% of the harmonic ones. The strongest bonds set that figure, which says little of a loosely held atom. Over all the modes, most of which carry little heat, the phonons' widths are on average 9.9% of their frequencies, and would be 4.9% without four-phonon scattering. Four-phonon collisions make 52% of the scattering of those that carry the heat.", "Half of the heat is carried by phonons below 22 cm⁻¹, and nine tenths below 89, in a spectrum that reaches 224 and whose widest gap runs from 132 to 155. Half is carried by free paths of over 12 nm, in modes that hold 0.73% of the heat capacity. Half is carried by phonons that are faster than 1.6 km/s, and half by those that live longer than 7.4 ps. These medians follow whichever modes still carry the heat, so more scattering can raise them.", "By frequency, in steps of 20 cm⁻¹ from zero, the shares of the heat are 47, 23, 12, 6, 7 and 4%, with 2% above 120. By branch, counted from the lowest at each wavevector, the first 6 carry 33, 23, 10, 2, 4 and 4%, and the other 18 together 25%.", "These are the 8 modes with the largest shares of the heat on this mesh of 1,210 wavevectors, each with its number of equivalent wavevectors, its frequency, speed and lifetime, and their joint share: branch 1 at q = (1/11, 0, 0), ×4, 8 cm⁻¹, 1.7 km/s, 80 ps, 5.1%; branch 2 at q = (1/11, 0, 0), ×4, 9 cm⁻¹, 1.7 km/s, 58 ps, 3.7%; branch 1 at q = (1/11, 0, 1/5), ×8, 9 cm⁻¹, 1.1 km/s, 61 ps, 3.3%; branch 3 at q = (0, 0, 1/5), ×2, 19 cm⁻¹, 3.3 km/s, 21 ps, 3.0%; branch 2 at q = (1/11, 0, 1/5), ×8, 15 cm⁻¹, 1.9 km/s, 21 ps, 2.9%; branch 1 at q = (2/11, 1/11, 1/5), ×16, 17 cm⁻¹, 1.6 km/s, 18 ps, 2.8%; branch 3 at q = (1/11, 0, 0), ×4, 17 cm⁻¹, 3.3 km/s, 10 ps, 2.5%; branch 2 at q = (1/11, 1/11, 1/5), ×8, 12 cm⁻¹, 1.4 km/s, 31 ps, 2.2%. The modes nearest Γ also stand for the longer waves that the mesh misses, so their shares, and those of the lowest frequencies, depend on the mesh. The four-phonon rates are sampled at random, so the lifetime and share of a mode that is scattered mostly that way can be far off.", "It would be 136% higher without four-phonon scattering, the same with one isotope of each element, and 1% lower by relaxation times, which treat every collision as resisting the flow. The rise without four-phonon scattering is more than those collisions' share suggests, partly since it rests on modes with little other scattering, which are sampled coarsely. Tunnelling between modes gives 25% of it, or 0.16 W/(m K), which is left out of the shares of the heat above. Our own correction for the longest sound waves, which phono3py's mesh samples poorly, gives 10% of the conductivity. In grains of 100 nm, whose walls scatter every phonon, it is 0.54 W/(m K), or 84% as much. Of the heat in those grains, tunnelling aside, half is carried below 26 cm⁻¹ and nine tenths below 94, and the lowest three branches carry 56%. With the bulk crystal's tunnelling, the conductivity within such a grain is 0.53 W/(m K) along a, 0.53 along b and 0.56 along c. Tunnelling isn't calculated again for the mean values without four-phonon scattering, with one isotope of each element and in grains, but is held at 0.16 W/(m K).", "By the fitted force constants, the lowest optical mode at Γ is 29 cm⁻¹, moving the atoms mostly perpendicular to c, with 39% of its kinetic energy on Ag, 32% on Cd and 28% on Se; and the lowest mode of the waves that double the cell, at q = (1/2, 1/2, 0), is 27 cm⁻¹, moving the atoms mostly perpendicular to c, with 49% of its kinetic energy on Ag, 33% on Se and 16% on In. Under 40 cm⁻¹ the fit can be off by tens of cm⁻¹, and can hide a weak instability.", "At 600 K its phonons are strongly damped. Heat then also shifts their frequencies, which is left out, and can change the value by a third or more.", "A separate calculation of its harmonic spectrum, by frozen waves, found no imaginary mode at its own wavevectors."]}, "run_times": {"this_property": ["Drawing of randomly displaced supercells: 1 s on 4 vCPUs (AMD EPYC).", "r²SCAN+rVV10 single point, 128 runs: from 9 s (24 atoms, 12 k-points) to 36 s (40 atoms, 16 k-points) on 16 vCPUs (AMD EPYC), summing to 35 min.", "r²SCAN+rVV10 single point, 16 runs (24 atoms, 9 k-points): 27 to 32 s each on 4 vCPUs (AMD EPYC), summing to 7.8 min.", "r²SCAN DFPT permittivity and Born charges with their ground state (8 atoms, 200 k-points, further k-points of its own for the field's response): 26 s on 16 vCPUs (AMD EPYC).", "phono3py and FourPhonon, phonon Boltzmann transport with three-phonon scattering and randomly sampled four-phonon processes, after a fit of force constants to given forces (8 atoms, 1,210 three-phonon q-points): 3.3 min on 16 vCPUs (AMD EPYC).", "Together these used 11 vCPU-hours."]}}